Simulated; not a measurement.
{"reaction": "MgMe2 + H2O → MgMe(OH) + CH4", "what": "Exchange of Me in dimethylmagnesium with H2O, in the gas", "ligands": {"Me": "methyl", "OH": "hydroxo"}, "about": "Each species is calculated as one uncharged molecule in vacuum, in its lowest form found, whatever its form in a real solid, liquid or vapour. Molecules are chosen to fill series, and some have never been made.", "series": ["Exchange of Me in MMe2 with H2O, in the gas", "Exchange of X in MgX2 with H2O, in the gas"], "method": {"program": "The DFT code, in Gaussian basis sets, with all electrons and scalar relativity (X2C).", "structures": "Shapes, conformers and spins were searched with the learned potential OrbMol-v2. The lowest few of each spin were then relaxed in PBE0-D3(BJ), which also gave the harmonic vibrations. That used x2c-TZVPPall on C and H, and the energies' basis on other atoms.", "energies": "Single points on those structures, each with a search for lower electronic states, in x2c-TZVPPall (quadruple zeta from K on) with added diffuse functions, and with no counterpoise correction. Open shells are unrestricted, and so is a singlet where that lowers it. Each species has the spin that is lowest in ωB97M-V, which is the main method. ωB97M(2) is a double hybrid.", "CCSD(T)": "On restricted Hartree–Fock orbitals, in x2c-TZVPPall, plus MP2's change on going to x2c-QZVPPall with added diffuse functions. Hf to Hg instead have cc-pwCVTZ-PP and cc-pwCVQZ-PP, with core potentials. The valence is correlated, with any shells just under it, and the rest is frozen. It isn't extrapolated to a complete basis.", "thermal_terms": "An ideal gas at 1 bar, of rigid rotors with PBE0-D3(BJ)'s unscaled harmonic vibrations. The entropy of modes under about 100 cm⁻¹ is damped by Grimme's formula. Only one conformer counts, so entropies and free energies of floppy molecules are rough. All the methods share these terms, and the spin–orbit shift.", "charges_and_bond_orders": "Intrinsic charges and spin populations come from the DFT code's own form of intrinsic atomic orbitals, and bond orders are Wiberg–Mayer indices in similar orbitals.", "spin_orbit_coupling": "Only degenerate radicals' first-order lowering is counted, from their PBE0 orbitals, or for a free atom from the DFT code's built-in PBE atom."}, "check_against_measurements": "This reaction counts as unchecked, as the check had too few cases like it. On 30 measured exchange enthalpies (nearly all the mean, per ligand, of replacing all of a centre's halides, methyls or hydrides with HF or water), ωB97M-V is off by a mean of 5 kJ/mol (11%), and passes the marks that were set beforehand.", "check_of_the_search": "Of 139 random reactions that were searched again, with 2.5 times the effort and other random starts, 0 of 263 species and 2 of 32 saddles came out over 4 kJ/mol lower. The largest fall in a barrier was 41 kJ/mol (13%). The reaction enthalpies moved by a mean of 0.1 kJ/mol (0.04%). That leaves out 1 whose repeat hadn't ended.", "products_less_reactants": {"enthalpy_at_298_K_kJ_per_mol": {"ωB97M-V": -136.4, "PBE0-D3(BJ)": -130.9, "r²SCAN-D4": -142.0, "ωB97M(2)": -137.0, "CCSD(T)": -140.6}, "agreement": "The 5 values agree on its sign. They span 11 kJ/mol, or 8% of ωB97M-V's.", "its_parts_kJ_per_mol": {"ωB97M-V electronic energy": -139.1, "spin–orbit shift": 0.0, "PBE0-D3(BJ) zero-point energy": 2.5, "heating to 298 K": 0.2}, "PBE0-D3(BJ)_entropy_at_298_K_J_per_mol_K": -4, "ωB97M-V_Gibbs_energy_at_1_bar_kJ_per_mol": {"298 K": -135, "500 K": -134, "700 K": -132}, "D3(BJ)_dispersion's_part_of_PBE0's_value_kJ_per_mol": 1.2}, "barrier": {"path": "One step, in the reactant's spin, in which one molecule of the co-reactant binds to the centre, and passes a hydrogen to the leaving ligand's donor atom. No other mechanism was searched, and one may be faster. Any complex of the two reactants isn't calculated here. Where a Lewis acid meets a base such as NH3 or H2O, the barrier from their complex can be higher by 100 kJ/mol or more.", "search": "It's the lowest found in 16 tries with the learned potential OrbMol-v2, refined in PBE0-D3(BJ). It was followed downhill to both sides in PBE0-D3(BJ) too.", "check_against_measurements": "This kind of step is unchecked, as the check had no such case. A check on 9 measured activation energies (of β-hydride elimination from alkyls of B, Al and Ga, and of the decay of SiH4, Si2H6 and GeH4) missed its marks, as only 5 gave a saddle in PBE0. With ωB97M-V added for such saddles, 9 of the same cases give one, and ωB97M-V is off by a mean of 10 kJ/mol (6.3%), and most on Si2H6, whose saddle lies under its products. Its changes between like molecules are 83% off, and too few are clear for a verdict.", "notes": ["The saddle lies below the separate reactants, which first bind to each other."], "from_the_separate_reactants_to_the_saddle_without_tunnelling": {"enthalpy_at_298_K_kJ_per_mol": {"ωB97M-V": -31.1, "PBE0-D3(BJ)": -40.7, "r²SCAN-D4": -51.3, "ωB97M(2)": -28.2, "CCSD(T)": -31.7}, "agreement": "The 5 values agree on its sign. They span 23 kJ/mol, or 75% of ωB97M-V's.", "its_parts_kJ_per_mol": {"ωB97M-V electronic energy": -24.4, "spin–orbit shift": 0.0, "PBE0-D3(BJ) zero-point energy": -1.9, "heating to 298 K": -4.8}, "PBE0-D3(BJ)_entropy_at_298_K_J_per_mol_K": -124, "ωB97M-V_Gibbs_energy_at_1_bar_kJ_per_mol": {"298 K": 6, "500 K": 31, "700 K": 56}, "D3(BJ)_dispersion's_part_of_PBE0's_value_kJ_per_mol": -5.2}, "saddle_in_PBE0-D3(BJ)": {"imaginary_wavenumber_cm⁻¹": 914, "breaking": [{"bond": "O–H", "length_Å": 1.143, "order": 0.49}, {"bond": "Mg–C", "length_Å": 2.234, "order": 0.16}], "forming": [{"bond": "C–H", "length_Å": 1.541, "order": 0.39}, {"bond": "Mg–O", "length_Å": 1.971, "order": 0.15}], "moving_hydrogen's_intrinsic_charge_e": 0.29, "centre's_intrinsic_charge_e": 1.51, "atoms_Å": "Mg 0.000 0.000 0.000; C 1.576 1.311 -0.345; H 1.598 1.662 -1.381; H 1.515 2.197 0.294; H 2.546 0.844 -0.149; C -1.556 -0.408 1.550; H -2.033 0.580 1.543; H -0.874 -0.429 2.409; H -2.360 -1.105 1.808; O -0.970 -1.544 -0.747; H -1.378 -1.268 0.284; H -0.877 -2.480 -0.922"}}, "rates": {"method": "Transition-state theory for this one path, with no tunnelling or recrossing, for a free precursor molecule in 100 Pa of the co-reactant. It's capped where the step or its reverse would outrun the collisions of hard spheres 5 Å across. Where the two bind by over about 90 kJ/mol, most of the precursor can be held as their complex, and reacts more slowly than this. It's the forward rate alone, in the high-pressure limit, so a small molecule at a reactor's pressure can be far slower, and a surface far faster. The rates aren't checked against measurements, and an error of 10 kJ/mol changes one 8-fold at 300 °C. The methods share their entropies, whose error can be tenfold too, and isn't in the spread.", "200 °C": {"log10_of_the_rate_per_s": {"ωB97M-V": 6.9, "PBE0-D3(BJ)": 7.0, "r²SCAN-D4": 7.0, "ωB97M(2)": 6.6, "CCSD(T)": 7.0}, "spread_across_methods_in_powers_of_ten": 0.4, "at the cap that the reactants' meeting sets": ["PBE0-D3(BJ)", "r²SCAN-D4"], "in_ωB97M-V": {"set_by": "the saddle", "ΔH_kJ_per_mol": -31, "log10_of_the_prefactor_of_exp(−ΔH/RT)_per_s": 3.5}}, "300 °C": {"log10_of_the_rate_per_s": {"ωB97M-V": 6.4, "PBE0-D3(BJ)": 7.0, "r²SCAN-D4": 7.0, "ωB97M(2)": 6.1, "CCSD(T)": 6.4}, "spread_across_methods_in_powers_of_ten": 0.9, "at the cap that the reactants' meeting sets": ["PBE0-D3(BJ)", "r²SCAN-D4"], "in_ωB97M-V": {"set_by": "the saddle", "ΔH_kJ_per_mol": -30, "log10_of_the_prefactor_of_exp(−ΔH/RT)_per_s": 3.6}}, "400 °C": {"log10_of_the_rate_per_s": {"ωB97M-V": 6.0, "PBE0-D3(BJ)": 6.8, "r²SCAN-D4": 6.9, "ωB97M(2)": 5.8, "CCSD(T)": 6.1}, "spread_across_methods_in_powers_of_ten": 1.1, "at the cap that the reactants' meeting sets": ["r²SCAN-D4"], "in_ωB97M-V": {"set_by": "the saddle", "ΔH_kJ_per_mol": -30, "log10_of_the_prefactor_of_exp(−ΔH/RT)_per_s": 3.7}}}, "species": [{"species": "MgMe2", "name": "dimethylmagnesium", "formula": "C2H6Mg", "spin": "singlet", "starts_relaxed": {"by the learned potential": 16, "by DFT, until clearly higher": 1}, "in_PBE0-D3(BJ)": {"bonds_to_the_centre": [{"ligand": "Me", "count": 2, "distances_Å": {"Mg–C": 2.087}, "bond_order": 0.49, "relaxed_force_constant_N_per_m": 159, "ligand's_intrinsic_charge_e": -0.69}], "angles_degrees": {"C–Mg–C": [180]}, "centre's_charge_e": {"intrinsic": 1.38, "Bader": 1.56}, "dipole_moment_D": 0.01, "highest_filled_level_eV": -6.47, "orbital_gap_eV": 5.78, "zero_point_energy_kJ_per_mol": 179.4, "entropy_at_298_K_J_per_mol_K": 306, "strongest_harmonic_infrared_bands_[cm⁻¹,km/mol]": [[112, 41], [588, 267], [633, 76], [3021, 59], [3102, 76]], "atoms_Å": "Mg 0.000 0.000 0.000; C 1.550 0.895 -1.073; H 1.424 0.774 -2.154; H 1.616 1.970 -0.880; H 2.522 0.465 -0.816; C -1.547 -0.898 1.075; H -1.813 -0.318 1.963; H -1.281 -1.903 1.419; H -2.457 -0.998 0.475"}}, {"species": "H2O", "name": "water", "formula": "H2O", "smiles": "O", "spin": "singlet"}, {"species": "MgMe(OH)", "name": "hydroxo(methyl)magnesium", "formula": "CH4MgO", "spin": "singlet", "starts_relaxed": {"by the learned potential": 32, "by DFT, until clearly higher": 3}, "in_PBE0-D3(BJ)": {"bonds_to_the_centre": [{"ligand": "Me", "count": 1, "distances_Å": {"Mg–C": 2.072}, "bond_order": 0.59, "relaxed_force_constant_N_per_m": 167, "ligand's_intrinsic_charge_e": -0.66}, {"ligand": "OH", "count": 1, "distances_Å": {"Mg–O": 1.766}, "bond_order": 0.29, "relaxed_force_constant_N_per_m": 318, "ligand's_intrinsic_charge_e": -0.9}], "angles_degrees": {"C–Mg–O": [180]}, "centre's_charge_e": {"intrinsic": 1.56, "Bader": 1.65}, "dipole_moment_D": 0.09, "highest_filled_level_eV": -7.28, "orbital_gap_eV": 6.42, "zero_point_energy_kJ_per_mol": 121.1, "entropy_at_298_K_J_per_mol_K": 304, "strongest_harmonic_infrared_bands_[cm⁻¹,km/mol]": [[578, 158], [814, 154], [3033, 20], [3116, 28], [4099, 78]], "atoms_Å": "Mg 0.000 0.000 0.000; C 0.379 0.007 -2.037; H -0.545 -0.052 -2.617; H 1.004 -0.840 -2.333; H 0.899 0.918 -2.344; O -0.332 0.000 1.734; H -0.467 -0.030 2.669"}}, {"species": "CH4", "name": "methane", "formula": "CH4", "smiles": "C", "spin": "singlet"}], "run_times": ["search over shapes, conformers and spins, with the learned potential OrbMol-v2, 4 runs (3 to 9 atoms): 13 to 30 s each on 4 vCPUs (AMD EPYC).", "PBE0-D3(BJ) relaxations and vibrations, in the DFT code, 4 runs (3 to 9 atoms): 7 to 49 s each on 4 vCPUs (AMD EPYC).", "single points in four functionals, with PBE0's charges and bond orders, in the DFT code, 5 runs (3 to 12 atoms): 13 to 54 s each on 4 vCPUs (AMD EPYC).", "CCSD(T) in a triple-zeta basis, and MP2 in a quadruple-zeta one, in the DFT code, 3 runs (7 to 12 atoms): 16 to 44 s each on 8 vCPUs (AMD EPYC).", "CCSD(T) in a triple-zeta basis, and MP2 in a quadruple-zeta one, in the DFT code, 2 runs (3 to 5 atoms): 3 to 5 s each on 4 vCPUs (AMD EPYC).", "search for the saddle point, with the learned potential OrbMol-v2 (12 atoms): 161 s on 4 vCPUs (AMD EPYC).", "PBE0-D3(BJ) saddle search and vibrations, in the DFT code (12 atoms): 97 s on 4 vCPUs (AMD EPYC)."]}